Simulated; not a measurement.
{"title": "In in place of Ga, by its depth in GaAs(001)-c(4×4)β, strained by −3.0% in its plane", "sort": "surface segregation", "process": "epitaxy on GaAs from the vapour, or its doping, pretreatment or contamination", "equation": "In (deep) + Ga (shallow) → In (shallow) + Ga (deep)", "surface": "GaAs(001)-c(4×4)β, strained by −3.0% in its plane: blocks of three As dimers on a whole layer of As. It is clean.", "series": [{"series": "surface segregation, as the strain changes (dopant: In; its sublattice: cation sites; crystal: GaAs; face: (001)-c(4×4)β; cover: none)", "what_changes": "the strain", "here": "strained by −3.0% in its plane"}, {"series": "surface segregation, as the dopant changes (its sublattice: cation sites; crystal: GaAs; face: (001)-c(4×4)β; cover: none; strain: strained by −3.0% in its plane)", "what_changes": "the dopant", "here": "In"}, {"series": "surface segregation, as the face changes (dopant: In; its sublattice: cation sites; crystal: GaAs; cover: none; strain: strained by −3.0% in its plane)", "what_changes": "the face", "here": "(001)-c(4×4)β"}], "method": {"slab": "The slab has 14 atomic layers, and was built, before its strain, at the bulk's r²SCAN+rVV10 lattice constants. Its lowest two layers are held, as is the underside's ending of H on three dangling bonds in four. The top's reconstruction and cover were chosen, and weren't tested against others. The dopant was relaxed from the lattice's sites. No other form, such as an interstitial, was searched for. For this record DFT relaxed all but the 28 held atoms of the slab's 122 (Ga₄₇InAs₆₂H₁₂), in a periodic cell of 10.96 by 10.96 Å at 90° (1.20 nm²) that is 32.5 Å high.", "dft": "Plane-wave PAW DFT in our DFT code, with a cutoff of 510 eV (around which the plane waves fade out), a 2×2 mesh of k-points shifted from Γ by 0.5 and 0.5 of a step, Gaussian smearing of 0.02 eV and a dipole correction. Structures were converged on r²SCAN+rVV10's own forces, to 0.03 eV/Å unless a doubt says otherwise, by our optimiser, in which a learned potential only chooses the next point. Each energy is then a single point with a search for lower electronic states, magnetic ones included. The values in HSE06-D3(BJ), rev-vdW-DF2 and RPBE are such single points on r²SCAN+rVV10's structures, and not those methods' own minima or saddles. RPBE has no dispersion term, so can put a state that dispersion binds, as it does a large adsorbed molecule, far too high.", "search": "Each slab was relaxed by DFT from the built lattice, with no search for rebuilt forms, so a lower form may exist."}, "known_errors": ["This sort of step missed our check against measurements. Against 6 measured segregation enthalpies on Si(001) and Ge(001), r²SCAN+rVV10 was off by 0.29 eV on average (53% of their mean size), and too low in 4. On the same structures the error was 0.30 eV (53%) in HSE06-D3(BJ), 0.26 eV (47%) in rev-vdW-DF2, 0.28 eV (51%) in RPBE. Of 9 differences over 0.3 eV between those cases, r²SCAN+rVV10 had the right sign in 8, and was off by 0.39 eV (72%) on average. The references are all one laboratory's, from growth that may not have reached equilibrium, and no compound was checked.", "On our structures, mostly of non-metals, VASP's single points repeated 133 of r²SCAN+rVV10's barriers to 0.008 eV on average (1% of their mean size), and 159 reaction energies to 0.012 eV (1%). A finer k-mesh moved such values by under 0.01 eV on average (under 1%), and by 0.17 eV at most.", "Segregation energies can depend more on the k-mesh than that average, where the dopant gives a carrier. A dopant can also give its carrier to the surface's own states, and its energy then needn't have levelled off by the deep reference's layer.", "Energies are electronic ones, extrapolated to no smearing, with no zero-point, thermal or entropy terms and no spin–orbit coupling. They hold for this slab and coverage, and the slab's size wasn't varied for this case."], "values": [{"quantity": "segregation energy to the third atomic layer", "definition": "The neutral slab's energy with the In atom there, less that with it in the ninth atomic layer, so it's negative where the shallower site is favoured. There is one In atom to 120 Å² of the face, so neither state is the dilute bulk's. Where a layer has several such sites, the lowest counts.", "eV": {"r²SCAN+rVV10": -0.25, "HSE06-D3(BJ)": -0.25, "rev-vdW-DF2": -0.21, "RPBE": -0.21}, "agreement": "The slab's 3 methods with dispersion agree on the sign, and span 0.04 eV, or 16% of r²SCAN+rVV10's value. RPBE, without dispersion, has the same sign as r²SCAN+rVV10."}, {"quantity": "segregation energy to the fifth atomic layer", "definition": "As for the value before, at this site.", "eV": {"r²SCAN+rVV10": -0.05, "HSE06-D3(BJ)": -0.05, "rev-vdW-DF2": -0.04, "RPBE": -0.05}, "agreement": "The slab's 3 methods with dispersion agree on the sign, and span 0.01 eV. RPBE, without dispersion, has the same sign as r²SCAN+rVV10."}, {"quantity": "segregation energy to the seventh atomic layer", "definition": "As for the value before, at this site.", "eV": {"r²SCAN+rVV10": -0.04, "HSE06-D3(BJ)": -0.04, "rev-vdW-DF2": -0.03, "RPBE": -0.03}, "agreement": "The slab's 3 methods with dispersion agree on the sign, and span 0.01 eV."}], "states": {"about": "All of these are r²SCAN+rVV10's, unless a key names another method. An atom's number is its place in the cell, and a bonded neighbour is any atom within about 1.3 times the sum of the covalent radii, which at a saddle can be a mere contact. Bader's charges are left out where their basins were doubtful, and on a slab with covalent bonds between like atoms, where their signs can mislead. Löwdin's are on another scale, and are too positive by the electrons that their orbitals miss, as their mean shows. A slab's gap and edges are those of the whole thin slab at its k-points, surface states and underside included, so they aren't the material's own. Those points omit Γ, so they can overstate even the slab's gap, and serve only to compare states. The dipole is the whole cell's, and is positive where its positive end is on top.", "each": [{"state": "In in the third atomic layer", "formula": "Ga₄₇InAs₆₂H₁₂", "forms_relaxed_by_dft": 3, "bonded_neighbours_Å": {"In18": "As7 2.57, As24 2.59, As25 2.62, As10 2.68"}, "loewdin_charges_e": {"In18": 0.26, "mean of all atoms": 0.03}, "gap_eV": {"r²SCAN+rVV10": 1.16, "HSE06-D3(BJ)": 1.57}, "band_edges_from_the_vacuum_eV": {"r²SCAN+rVV10": {"highest_filled": -5.11, "lowest_empty": -3.95}, "HSE06-D3(BJ)": {"highest_filled": -5.3, "lowest_empty": -3.73}}, "dipole_e_Å": -0.39, "positions_Å": "As7 3.79 1.18 24.85; As10 6.92 4.21 24.34; In18 5.27 2.45 23.18; As24 6.84 1.26 21.49; As25 3.98 4.08 21.58"}, {"state": "In in the fifth atomic layer", "formula": "Ga₄₇InAs₆₂H₁₂", "forms_relaxed_by_dft": 3, "bonded_neighbours_Å": {"In33": "As23 2.55, As41 2.57, As39 2.57, As25 2.59"}, "loewdin_charges_e": {"In33": 0.27, "mean of all atoms": 0.03}, "gap_eV": {"r²SCAN+rVV10": 1.2, "HSE06-D3(BJ)": 1.61}, "band_edges_from_the_vacuum_eV": {"r²SCAN+rVV10": {"highest_filled": -5.13, "lowest_empty": -3.93}, "HSE06-D3(BJ)": {"highest_filled": -5.31, "lowest_empty": -3.71}}, "dipole_e_Å": -0.4, "positions_Å": "As23 1.24 1.24 21.64; As25 4.11 4.11 21.78; In33 2.70 2.70 20.14; As39 4.13 1.28 18.53; As41 1.27 4.12 18.54"}, {"state": "In in the seventh atomic layer", "formula": "Ga₄₇InAs₆₂H₁₂", "forms_relaxed_by_dft": 3, "bonded_neighbours_Å": {"In52": "As60 2.56, As42 2.57, As44 2.57, As58 2.57"}, "loewdin_charges_e": {"In52": 0.27, "mean of all atoms": 0.03}, "gap_eV": {"r²SCAN+rVV10": 1.18, "HSE06-D3(BJ)": 1.58}, "band_edges_from_the_vacuum_eV": {"r²SCAN+rVV10": {"highest_filled": -5.12, "lowest_empty": -3.94}, "HSE06-D3(BJ)": {"highest_filled": -5.3, "lowest_empty": -3.72}}, "dipole_e_Å": -0.4, "positions_Å": "As42 6.69 3.94 18.72; As44 9.64 6.89 18.72; In52 8.15 5.43 17.23; As58 9.60 3.99 15.67; As60 6.72 6.86 15.65"}, {"state": "In in the ninth atomic layer", "formula": "Ga₄₇InAs₆₂H₁₂", "forms_relaxed_by_dft": 3, "bonded_neighbours_Å": {"In66": "As56 2.56, As74 2.56, As72 2.57, As58 2.57"}, "loewdin_charges_e": {"In66": 0.26, "mean of all atoms": 0.03}, "gap_eV": {"r²SCAN+rVV10": 1.17, "HSE06-D3(BJ)": 1.58}, "band_edges_from_the_vacuum_eV": {"r²SCAN+rVV10": {"highest_filled": -5.12, "lowest_empty": -3.94}, "HSE06-D3(BJ)": {"highest_filled": -5.3, "lowest_empty": -3.72}}, "dipole_e_Å": -0.4, "positions_Å": "As56 6.72 1.24 15.80; As58 9.61 4.14 15.86; In66 8.19 2.69 14.29; As72 9.62 1.25 12.72; As74 6.71 4.11 12.77"}]}, "run_times": ["r²SCAN+rVV10 relaxation in our DFT code, with the learned potential PET-MAD choosing the steps, 12 runs (122 atoms): 127 to 422 s each on 16 vCPUs (AMD EPYC, Intel Xeon).", "r²SCAN+rVV10 single point in our DFT code, with a search for lower electronic states, 12 runs (122 atoms): 260 to 1,311 s each on 16 vCPUs (AMD EPYC, AMD EPYC 9755, Intel Xeon, Intel Xeon 6975P-C).", "rev-vdW-DF2 single point in our DFT code, with a search for lower electronic states, 4 runs (122 atoms): 337 to 615 s each on 16 vCPUs (AMD EPYC 9755, Intel Xeon, Intel Xeon 6975P-C).", "RPBE single point in our DFT code, with a search for lower electronic states, 4 runs (122 atoms): 312 to 702 s each on 16 vCPUs (Intel Xeon, Intel Xeon Platinum 8488C).", "HSE06-D3(BJ) single point in our DFT code, with a search for lower electronic states, 4 runs (122 atoms): 916 to 2,893 s each on 32 vCPUs (AMD EPYC, AMD EPYC 9755, Intel Xeon)."]}